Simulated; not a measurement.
{"formula": "C28H34CdN6O10", "space_group": "P-1", "property": "electric field gradients and quadrupole couplings", "method": {"name": "r²SCAN+rVV10", "program": "dft", "known_error": "In our tests on 74 crystals, 83 quadrupole couplings of various elements lay typically 10% from the measured ones, and within 25% four times in five, though small ones can be far off."}, "notes": ["The gradients are for atoms at rest. Vzz is the tensor's principal value of largest size. A coupling is the size of eQVzz/h, for the isotope's tabulated quadrupole moment Q (Stone, IAEA, INDC(NDS)-0833, 2021). A site's number counts its element's sites in the structure's order.", "Our tests had no ²H, and no ¹⁴N in a molecule. Where water or a CH₃, NH₃ or NH₄ group turns, a measured coupling is an average, and can be far smaller.", "The remaining notes are on the crystal's structure and ground state.", "The gap in r²SCAN+rVV10 is typically 20 to 30% too narrow, by our tests."], "caution": "Some of these results are doubtful; see the notes after them.", "values": {"sites": {"N1": {"Vzz_1e21_V_per_m2": -6.55, "asymmetry": 0.03, "Vzz_axis": "at 59° to its shortest bond (to C)", "isotope": "14N", "quadrupole_coupling_size_MHz": 3.24, "highest_NQR_line_MHz": 2.45}, "N2": {"Vzz_1e21_V_per_m2": -5.96, "asymmetry": 0.64, "Vzz_axis": "at 87° to the line to its nearest atom, an H", "isotope": "14N", "quadrupole_coupling_size_MHz": 2.95, "highest_NQR_line_MHz": 2.68}, "N3": {"Vzz_1e21_V_per_m2": -8.92, "asymmetry": 0.28, "Vzz_axis": "at 59° to its shortest bond (to C)", "isotope": "14N", "quadrupole_coupling_size_MHz": 4.41, "highest_NQR_line_MHz": 3.62}, "H1": {"Vzz_1e21_V_per_m2": 3.69, "asymmetry": 0.11, "isotope": "2H", "quadrupole_coupling_size_MHz": 0.255, "highest_NQR_line_MHz": 0.198}, "H2": {"Vzz_1e21_V_per_m2": 2.87, "asymmetry": 0.06, "isotope": "2H", "quadrupole_coupling_size_MHz": 0.198, "highest_NQR_line_MHz": 0.151}, "H3": {"Vzz_1e21_V_per_m2": 2.77, "asymmetry": 0.05, "isotope": "2H", "quadrupole_coupling_size_MHz": 0.191, "highest_NQR_line_MHz": 0.146}, "H4": {"Vzz_1e21_V_per_m2": 2.82, "asymmetry": 0.09, "isotope": "2H", "quadrupole_coupling_size_MHz": 0.195, "highest_NQR_line_MHz": 0.15}, "H5": {"Vzz_1e21_V_per_m2": 3.03, "asymmetry": 0.13, "isotope": "2H", "quadrupole_coupling_size_MHz": 0.209, "highest_NQR_line_MHz": 0.164}, "H6": {"Vzz_1e21_V_per_m2": 2.59, "asymmetry": 0.28, "isotope": "2H", "quadrupole_coupling_size_MHz": 0.179, "highest_NQR_line_MHz": 0.147}, "H7": {"Vzz_1e21_V_per_m2": 2.79, "asymmetry": 0.07, "isotope": "2H", "quadrupole_coupling_size_MHz": 0.193, "highest_NQR_line_MHz": 0.148}, "H8": {"Vzz_1e21_V_per_m2": 2.76, "asymmetry": 0.03, "isotope": "2H", "quadrupole_coupling_size_MHz": 0.19, "highest_NQR_line_MHz": 0.144}, "H9": {"Vzz_1e21_V_per_m2": 2.7, "asymmetry": 0.06, "isotope": "2H", "quadrupole_coupling_size_MHz": 0.186, "highest_NQR_line_MHz": 0.143}, "H10": {"Vzz_1e21_V_per_m2": 2.88, "asymmetry": 0.13, "isotope": "2H", "quadrupole_coupling_size_MHz": 0.199, "highest_NQR_line_MHz": 0.155}, "H11": {"Vzz_1e21_V_per_m2": 2.68, "asymmetry": 0.03, "isotope": "2H", "quadrupole_coupling_size_MHz": 0.185, "highest_NQR_line_MHz": 0.14}, "H12": {"Vzz_1e21_V_per_m2": 2.69, "asymmetry": 0.08, "isotope": "2H", "quadrupole_coupling_size_MHz": 0.186, "highest_NQR_line_MHz": 0.143}, "H13": {"Vzz_1e21_V_per_m2": 2.84, "asymmetry": 0.07, "isotope": "2H", "quadrupole_coupling_size_MHz": 0.196, "highest_NQR_line_MHz": 0.151}, "H14": {"Vzz_1e21_V_per_m2": 3.23, "asymmetry": 0.12, "isotope": "2H", "quadrupole_coupling_size_MHz": 0.223, "highest_NQR_line_MHz": 0.174}, "H15": {"Vzz_1e21_V_per_m2": 2.7, "asymmetry": 0.02, "isotope": "2H", "quadrupole_coupling_size_MHz": 0.187, "highest_NQR_line_MHz": 0.141}, "H16": {"Vzz_1e21_V_per_m2": 2.72, "asymmetry": 0.03, "isotope": "2H", "quadrupole_coupling_size_MHz": 0.188, "highest_NQR_line_MHz": 0.142}, "H17": {"Vzz_1e21_V_per_m2": 2.9, "asymmetry": 0.04, "isotope": "2H", "quadrupole_coupling_size_MHz": 0.2, "highest_NQR_line_MHz": 0.152}, "Cd": {"Vzz_1e21_V_per_m2": -8.56, "asymmetry": 0.38}, "C1": {"Vzz_1e21_V_per_m2": 2.38, "asymmetry": 0.3}, "C2": {"Vzz_1e21_V_per_m2": 3.08, "asymmetry": 0.79}, "C3": {"Vzz_1e21_V_per_m2": 4.15, "asymmetry": 0.44}, "C4": {"Vzz_1e21_V_per_m2": -3.29, "asymmetry": 0.73}, "C5": {"Vzz_1e21_V_per_m2": 3.04, "asymmetry": 0.04}, "C6": {"Vzz_1e21_V_per_m2": 3.82, "asymmetry": 0.09}, "C7": {"Vzz_1e21_V_per_m2": 3.18, "asymmetry": 0.74}, "C8": {"Vzz_1e21_V_per_m2": -0.74, "asymmetry": 0.56}, "C9": {"Vzz_1e21_V_per_m2": 3.42, "asymmetry": 0.64}, "C10": {"Vzz_1e21_V_per_m2": 2.48, "asymmetry": 0.42}, "C11": {"Vzz_1e21_V_per_m2": -0.7, "asymmetry": 0.99}, "C12": {"Vzz_1e21_V_per_m2": 3.26, "asymmetry": 0.57}, "C13": {"Vzz_1e21_V_per_m2": 2.31, "asymmetry": 0.48}, "C14": {"Vzz_1e21_V_per_m2": 3.26, "asymmetry": 0.62}, "O1": {"Vzz_1e21_V_per_m2": -13.0, "asymmetry": 0.86, "isotope": "17O", "quadrupole_coupling_size_MHz": 8.05, "highest_NQR_line_MHz": 2.18}, "O2": {"Vzz_1e21_V_per_m2": -13.1, "asymmetry": 0.47, "isotope": "17O", "quadrupole_coupling_size_MHz": 8.14, "highest_NQR_line_MHz": 2.35}, "O3": {"Vzz_1e21_V_per_m2": -11.3, "asymmetry": 0.83, "isotope": "17O", "quadrupole_coupling_size_MHz": 6.97, "highest_NQR_line_MHz": 1.9}, "O4": {"Vzz_1e21_V_per_m2": -11.4, "asymmetry": 0.89, "isotope": "17O", "quadrupole_coupling_size_MHz": 7.08, "highest_NQR_line_MHz": 1.91}, "O5": {"Vzz_1e21_V_per_m2": -15.7, "asymmetry": 0.11, "isotope": "17O", "quadrupole_coupling_size_MHz": 9.7, "highest_NQR_line_MHz": 2.9}}}, "structure": {"cell": {"a": 5.626, "b": 9.519, "c": 13.87, "alpha": 75.02, "beta": 89.6, "gamma": 84.14}, "sites": [["N", "2i", 0.109, 0.8123, 0.139], ["N", "2i", 0.2655, 0.4383, 0.3729], ["N", "2i", 0.3643, 0.9763, 0.3919], ["H", "2i", 0.0165, 0.7648, 0.7266], ["H", "2i", 0.0713, 0.0776, 0.683], ["H", "2i", 0.0779, 0.3073, 0.5445], ["H", "2i", 0.1257, 0.4908, 0.7332], ["H", "2i", 0.13, 0.1261, 0.3617], ["H", "2i", 0.1438, 0.3632, 0.3752], ["H", "2i", 0.2111, 0.2696, 0.874], ["H", "2i", 0.2084, 0.4587, 0.1232], ["H", "2i", 0.197, 0.8381, 0.5068], ["H", "2i", 0.2268, 0.8605, 0.8835], ["H", "2i", 0.2849, 0.4813, 0.94], ["H", "2i", 0.4357, 0.8772, 0.1667], ["H", "2i", 0.4362, 0.9019, 0.7179], ["H", "2i", 0.4685, 0.8926, 0.9298], ["H", "2i", 0.4562, 0.3261, 0.1536], ["H", "2i", 0.4611, 0.647, 0.0263], ["H", "2i", 0.4503, 0.3376, 0.692], ["Cd", "1a", 0, 0, 0], ["C", "2i", 0.0037, 0.5879, 0.2458], ["C", "2i", 0.0445, 0.289, 0.8317], ["C", "2i", 0.154, 0.2548, 0.0955], ["C", "2i", 0.223, 0.5653, 0.2978], ["C", "2i", 0.2292, 0.1005, 0.6389], ["C", "2i", 0.233, 0.2267, 0.5621], ["C", "2i", 0.3158, 0.7928, 0.1904], ["C", "2i", 0.3136, 0.3733, 0.0973], ["C", "2i", 0.3598, 0.8536, 0.4647], ["C", "2i", 0.3805, 0.6729, 0.2697], ["C", "2i", 0.426, 0.4384, 0.9972], ["C", "2i", 0.4339, 0.0023, 0.6588], ["C", "2i", 0.4435, 0.2509, 0.5096], ["C", "2i", 0.469, 0.3873, 0.4303], ["O", "2i", 0.0131, 0.2143, 0.3451], ["O", "2i", 0.044, 0.7439, 0.8619], ["O", "2i", 0.2311, 0.1589, 0.0504], ["O", "2i", 0.3087, 0.9369, 0.9031], ["O", "2i", 0.3452, 0.5542, 0.58]], "relaxed_in": "r²SCAN+rVV10", "starting_structure": "a measured one from the Crystallography Open Database"}, "ground_state": {"method": "r²SCAN+rVV10", "program": "dft", "energy_above_hull_meV_per_atom": 151, "magnetic_order": "none"}, "notes_on_the_results": {"notes": ["By Löwdin's projections, N1's p orbital along the axis of Vzz holds 1.58 electrons, and the two across it 1.20 each on average; N2's p orbital along the axis of Vzz holds 1.56 electrons, and the two across it 1.25 each on average; N3's p orbital along the axis of Vzz holds 1.58 electrons, and the two across it 1.16 each on average. These counts move charge from anions to cations, so they compare only between sites with like neighbours, and to about 0.03 electron. In our tests such counts followed large changes of a gradient, but not always those of about 10%.", "Where the asymmetry is near 1, Vzz's sign and axis say little."]}, "run_times": {"this_property": ["r²SCAN+rVV10 single point with electric field gradients (79 atoms, 72 k-points): 39 s on 16 vCPUs (AMD EPYC).", "r²SCAN+rVV10 single point (79 atoms, 72 k-points): 66 s on 16 vCPUs (AMD EPYC).", "Together these used 28 vCPU-minutes."]}}